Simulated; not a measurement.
{"formula": "Au2Al", "space_group": "I4/mmm", "property": "phonon-limited electrical resistivity", "method": {"name": "An attempt at harmonic phonons and their coupling to the electrons by linear response in r²SCAN, without spin–orbit coupling", "program": "dft", "known_error": "In our tests, several metals that have been made had an imaginary phonon in PBEsol, and of the 48 that didn't, three had one in r²SCAN."}, "notes": ["The remaining notes are on the crystal's structure and ground state.", "A real form can lie above another if it is made at high pressure or temperature. DFT can also misrank two forms, as r²SCAN puts rutile above anatase, and hcp Co above bcc."], "caution": "The crystal's structure or ground state is in some doubt; see the notes after the results.", "values": {"resistivity_300K_microohm_cm": null}, "structure": {"cell": {"a": 3.336, "c": 8.829}, "sites": [["Au", "4e", 0, 0, 0.3441], ["Al", "2a", 0, 0, 0]], "relaxed_in": "r²SCAN", "starting_structure": "a calculated one from the Materials Project"}, "ground_state": {"method": "r²SCAN", "program": "dft", "energy_above_hull_meV_per_atom": 18, "magnetic_order": "none"}, "notes_on_the_results": {"notes": ["No value is given. In r²SCAN it has an imaginary harmonic phonon, of 4.5i meV at q = (0.5, 0, 0) in the reciprocal axes of the cell that is given. The crystal may distort, or be held by its atoms' own motion, or the functional may be wrong. A mode this small can also come from too few k-points. In that phonon, Au has 65% of the atoms' mean square displacement and Al 35%. That displacement is 60% along c and 40% in the plane of a and b. Of the mean square motion between Au and its nearest neighbours (Au and Al), 3% is along the bonds and the rest across them. Spin–orbit coupling is left out, which may matter with Au.", "The remaining notes are on the crystal's structure and ground state.", "Another structure of this formula, one built by analogy in space group Cmc2_1, lies 14 meV per atom below the crystal."]}, "run_times": {"this_property": ["r²SCAN single point (3 atoms, 200 k-points): 4 s on 4 vCPUs (AMD EPYC).", "r²SCAN relaxation (3 atoms, 864 k-points, 6 steps): 11 s on 4 vCPUs (AMD EPYC).", "r²SCAN relaxation (3 atoms, 4,608 k-points, 5 steps): 8 s on 16 vCPUs (AMD EPYC).", "r²SCAN DFPT electron–phonon coupling with its ground state, Boltzmann resistivity and Eliashberg equations, stopped early after an imaginary phonon (3 atoms, 864 k-points, 32-point q-mesh): 50 s on 16 vCPUs (AMD EPYC).", "Together these used 16 vCPU-minutes."]}}